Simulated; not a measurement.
{"formula": "TaW7", "space_group": "R-3m", "property": "vacancy", "of": {"defect": "W vacancy", "site": ["W", "18h", 0.1659, 0.8341, 0.4579], "charge": 0}, "method": {"name": "r²SCAN supercell, relaxed in a fixed cell", "program": "dft", "known_error": "In 25 pure metals the vacancy's energy was 0.3 eV from the measured one on average and up to 1.1 eV off; no alloy or metallic compound was checked, and of magnetic compounds only two oxides, whose O vacancies were 0.3 and 0.9 eV too high."}, "notes": ["It is in a supercell of 64 atoms that repeats every 11.0 Å.", "An element's sites are numbered in the order in which the structure lists them.", "The values leave out spin–orbit coupling."], "caution": "Some of these results are doubtful; see the notes after them.", "structure": {"cell": {"a": 8.995, "c": 11.027}, "sites": [["Ta", "6c", 0, 0, 0.1264], ["W", "6c", 0, 0, 0.3764], ["W", "18h", 0.1659, 0.8341, 0.4579], ["W", "18h", 0.166, 0.834, 0.708]], "relaxed_in": "r²SCAN", "starting_structure": "a calculated one from the Alexandria database"}, "values": {"formation_energy_with_its_atom_put_in_its_element_eV": 4.14, "the_same_with_no_atom_moved_eV": 4.28, "element_as": "bcc W (space group Im-3m)", "change_of_net_moment_muB": 0.0}, "ground_state": {"method": "r²SCAN", "program": "dft", "energy_above_hull_meV_per_atom": 5, "magnetic_order": "none"}, "notes_on_the_results": {"notes": ["Of the sites that DFT relaxed, the cheapest is W2. The energy with no atom moved is rough, since it adds the gain by relaxing as found on the relaxation's coarser k-points.", "Relaxing moves the nearest atoms: 13 W by 0.02 Å inwards on average; 1 Ta by 0.09 Å inwards.", "The final run's finer k-points raised the vacancy's energy by 0.13 eV, which is included. A learned potential (PET-OMat) gave DFT its first guesses, and found no other low minimum by pushing the atoms around this vacancy. Also relaxed: W1, 0.26 eV higher (its largest move is Ta's 0.10 Å); W3, 0.31 eV higher (its largest move is Ta's 0.09 Å). That comparison is only on the relaxation's coarser k-points.", "The crystal lies above a mixture that has elemental W, so W's chemical potential in it may be above the element's, which would raise the energy by as much."]}, "run_times": {"this_property": ["The learned potential PET-OMat, relaxations of a supercell with a vacancy (63 atoms, 3 defect positions): 78 s on 16 vCPUs (AMD EPYC).", "r²SCAN relaxation in a fixed cell, 4 runs (3×3×3 k-mesh): from 61 s to 2.0 min (both of those: 63 atoms, 6 steps) on 16 vCPUs (Intel Xeon), summing to 6.5 min.", "r²SCAN single point, 11 runs: from 41 s (16 atoms, 700 k-points) to 4.8 min (63 atoms, 175 k-points) on 16 vCPUs, summing to 24 min.", "r²SCAN single point (16 atoms, 108 k-points): 20 s on 4 vCPUs (Intel Xeon).", "Together these used 8.5 vCPU-hours.", "Its runs, timed or not, include those on the perfect crystal, but not any shared ones behind its element's energy."]}}